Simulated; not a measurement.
{"formula": "Li3Tl(NO3)4", "space_group": "R32", "property": "Bader charges", "method": {"name": "r²SCAN, with Bader's analysis of the density", "program": "our DFT code", "known_error": "In our tests on over 100 crystals, our DFT code's and VASP's mean charges of an element differed by 0.01 e in the median, and by about 0.3 e at most, in perchlorates, where our DFT code's match a calculation with all the electrons."}, "notes": ["A Bader charge is not an oxidation state: in a salt it's usually smaller, and in an alloy it also counts how the atoms share the space.", "Our own script averages the atoms' charges, and gives any maximum of the density on a bond between two like atoms of a non-metal or metalloid to those atoms.", "The values leave out spin–orbit coupling.", "The remaining notes are on the crystal's structure and ground state.", "The gap in r²SCAN is typically 20 to 30% too narrow, by our tests."], "structure": {"cell": {"a": 9.782, "c": 8.291}, "sites": [["Li", "9d", 0.538, 0, 0], ["Tl", "3a", 0, 0, 0], ["N", "3b", 0, 0, 0.5], ["N", "9e", 0.4577, 0, 0.5], ["O", "9e", 0.5866, 0, 0.5], ["O", "9e", 0.8718, 0, 0.5], ["O", "18f", 0.0004, 0.2113, 0.7937]], "relaxed_in": "r²SCAN", "starting_structure": "a calculated one from the Alexandria database"}, "values": {"mean_charges_e": {"Li": 0.93, "Tl": 0.89, "N": 0.9, "O": -0.61}, "mean_basin_volumes_Å3": {"Li": 3.4, "Tl": 24.1, "N": 5.6, "O": 14.4}}, "ground_state": {"method": "r²SCAN", "program": "our DFT code", "energy_above_hull_meV_per_atom": 38, "magnetic_order": "none"}, "run_times": {"this_property": ["Our DFT code, r²SCAN single point with Bader charges (20 atoms, 176 k-points): 50 s on 4 vCPUs (Intel Xeon)."]}}